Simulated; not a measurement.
{"fragment": "CHC", "formula": "C2H", "covered_by": "Si*, 18 in the cell, or 15.6 a nm²", "face": "NiSi₂(111)", "about": "Part of a network of reactions for the thermal atomic layer deposition of NiSi2 on itself. The slab was cut from the crystal at rev-vdW-DF2's lattice (a = 5.437 Å), and is 10.9 Å thick, with its lowest 50% of atoms held and Si outermost. In rev-vdW-DF2 it had the lowest surface energy of 18 endings of 9 low-index faces that aren't polar, each in its smallest cell, at chemical potentials midway between those of the film's equilibria with its two neighbouring solids. In rev-vdW-DF2's tests of this slab with Cl, CO and an adatom, a finer k-mesh than the energies' moved an energy of adsorption by up to 0.02 eV (2.5%), a wider cell (where the site was the same) by 0.009 eV (1.1%), and more held layers by 0.01 eV (1.2%), where the percentages are of those energies' mean size.", "method": "Plane-wave PAW DFT in our DFT code. rev-vdW-DF2 made the structures and vibrations, from starts that learned potentials proposed, and r²SCAN+rVV10, optB88-vdW and RPBE are single points on those structures. optB88-vdW is close kin to rev-vdW-DF2, so their agreement shows little. RPBE has no dispersion, so it binds large fragments too weakly, to the slab and to each other. A star marks what is adsorbed. Energies are electronic, with no zero-point energy unless they say so. PET-MAD ran with D3 dispersion. The slab is Ni36Si72, with its lowest 54 atoms held, in a cell of 1.15 nm² by 30 Å, with a dipole correction. Its k-mesh is 2×2 shifted for structures and 3×3 shifted for energies, which are extrapolated from a Gaussian smearing of 0.2 eV. Each energy had a search for lower electronic states. rev-vdW-DF2's also tested for a magnet, and the other methods have spin only where it found one. In a bond or a structure the slab's atoms are marked (s) and the layer's (l), and z is from the slab's highest atom under the layer alone. Atoms count as bonded within 1.22 times the sum of their covalent radii plus 0.1 Å, and hollows of different stacking aren't told apart. Wavenumbers are with the slab held still, so by the reduced mass the stretch of a bond to one of its atoms is too low, by up to about half where that atom is much the lighter. The layer is held still too, so the stretch of a heavy atom's bond to one of its light atoms can be several times too low. The layer serves as the surface. Its atoms stay near their places in the lowest arrangement found in which all touch the slab, and none of the slab's moves by over about 1.8 Å. Each energy is taken against that layer alone. Whatever the equation names is added to the whole layer. Whether such a layer would form, or last at a process's temperature, isn't tested here.", "the_layer_alone_in_rev-vdW-DF2": {"copies_by_their_bonds": {"Si to 1 Ni and 3 Si": 9, "Si to 1 Si": 9}, "contacts_of_bonding_length_between_copies": {"Si–Si": 27}}, "known_errors": ["Against 9 binding energies of H, O and small molecules on Ru, Rh and Ir, derived from measurements, the mean absolute error was 0.33 eV (29% of the mean size) in rev-vdW-DF2, 0.49 (43%) in r²SCAN+rVV10, 0.33 (29%) in optB88-vdW and 0.29 (25%) in RPBE. In rev-vdW-DF2, all of them were too strong. RPBE's error is mostly that of NH₃ and two alkanes, which it binds too weakly or not at all. In rev-vdW-DF2, 7 differences between them of over 0.2 eV (0.61 on average) were 25% off, and 100% had the right sign. So rev-vdW-DF2 missed our pass mark (0.2 eV and 25%, with differences under 50% off and 85% right in sign). Trends between faces are barely tested. No measured case had a halogen, a precursor or a large ligand, or was on Mo or a compound.", "That check is of clean faces. Among spectators only two values were checked, water's binding among O on Ru and CO's barrier to burning among O on Rh (with 0.44 of a layer, against the measured 0.5), and the mean absolute error was 0.18 eV (20% of the mean size) in rev-vdW-DF2, 0.33 (37%) in r²SCAN+rVV10, 0.18 (21%) in optB88-vdW and 0.27 (30%) in RPBE. These are too few for a pass.", "A lower arrangement may exist. A fragment that is no step's reactant has seldom had such a start.", "Of 161 random states and tops on covered faces, a search twice as long from another seed found one lower by over 0.1 eV for 29 (18%), by 1.12 eV at most, and only a higher one for 25. It found one for 1 of the 2 that had none.", "In 14 random cases with no spin in the narrower cells, VASP's r²SCAN+rVV10 gave the saddles' heights over their two ends within 0.008 eV of this program's on average (1.0% of their mean size), and 0.04 eV at worst."], "search": "The learned potential PET-MAD relaxed 40 starts, and then 16 changes to the lowest. Another learned potential relaxed the lowest again, with more starts. DFT relaxed 2 of the proposed structures.", "reaction": "2 CH4(g) → CHC* + 3.5 H2(g)", "its_energy_eV": {"covered": {"rev-vdW-DF2": 3.49, "r²SCAN+rVV10": 3.77, "optB88-vdW": 3.17, "RPBE": 3.8, "range": "0.63 eV, 18% of their mean size (0.60 eV without RPBE)", "signs": "agree"}, "clean": {"rev-vdW-DF2": 3.74, "r²SCAN+rVV10": 4.08, "optB88-vdW": 3.68, "RPBE": 4.26}}, "rise_from_the_clean_face_eV": {"rev-vdW-DF2": -0.24, "r²SCAN+rVV10": -0.31, "optB88-vdW": -0.51, "RPBE": -0.47, "range": "0.27 eV, 71% of their mean size (0.27 eV without RPBE)", "signs": "agree"}, "in_rev-vdW-DF2": {"bonded": "C to 1 Si", "bonded_on_the_clean_face": "C to 1 Ni and 1 Si; C to 1 Si", "bonds_to_the_slab_Å": {"C1–Si(l)": [1.82]}, "own_bonds_Å": {"C1–C2": 1.22, "C2–H3": 1.07}, "bader_charge_e": -0.8, "bader_charges_e": {"C1": -0.67, "C2": -0.28, "H3": 0.16}, "work_function_eV": {"the_layer_alone": 4.77, "with_it": 4.31}, "structure_Å": "C1 0.00 0.00 4.84; C2 0.01 0.00 6.06; H3 0.01 0.00 7.13; Si(l) 0.00 0.00 3.03"}, "notes_on_the_results": {"doubts": ["CHC* moves an atom of the slab or the layer by 1.36 Å, so it doesn't simply lie on the face as that was cut."]}, "run_times": ["a search for a fragment's layers with the learned potential PET-MAD (129 atoms): 3,088 s on 16 vCPUs (AMD EPYC).", "anneals by molecular dynamics, and relaxations with a learned potential, and not DFT (126 atoms): 99 s on one shared H100.", "relaxations with a learned potential, and not DFT, 2 runs (126 to 129 atoms): 1 to 15 s each on one shared H100.", "rev-vdW-DF2 relaxation of a slab in our DFT code, 4 runs (126 to 129 atoms): 76 to 335 s each on 16 vCPUs (AMD EPYC, Intel Xeon).", "rev-vdW-DF2 single point on a slab in our DFT code, with a search for lower electronic states, 4 runs (126 to 129 atoms): 62 to 754 s each on 16 vCPUs (AMD EPYC, Intel Xeon).", "a search for a fragment's poses with the learned potential PET-MAD (129 atoms): 423 s on 16 vCPUs (Intel Xeon).", "r²SCAN+rVV10 single point on a slab in our DFT code, with a search for lower electronic states, 2 runs (126 to 129 atoms): 222 to 443 s each on 16 vCPUs (AMD EPYC, Intel Xeon).", "optB88-vdW single point on a slab in our DFT code, with a search for lower electronic states, 2 runs (126 to 129 atoms): 143 to 153 s each on 16 vCPUs (Intel Xeon).", "RPBE single point on a slab in our DFT code, with a search for lower electronic states, 2 runs (126 to 129 atoms): 53 to 79 s each on 16 vCPUs (AMD EPYC).", "rev-vdW-DF2 force constants of an adsorbate by finite differences in our DFT code (129 atoms): 731 s on 16 vCPUs (Intel Xeon)."]}